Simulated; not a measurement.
{"step": "CH3NH* → CH3N* + H*", "face": "tetragonal MoSi₂(112)", "about": "Part of a network of reactions for the thermal atomic layer deposition of MoSi2 on itself. The slab was cut from the crystal at rev-vdW-DF2's lattice (a = 3.215, c = 7.867 Å), and is 8.3 Å thick, with its lowest 57% of atoms held and Si outermost. In rev-vdW-DF2 it had the lowest surface energy of 19 endings of 9 low-index faces that aren't polar, each in its smallest cell, at chemical potentials midway between those of the film's equilibria with its two neighbouring solids. In rev-vdW-DF2's tests of this slab with Cl, CO and an adatom, a finer k-mesh than the energies' moved an energy of adsorption by up to 0.02 eV (1.8%), a wider cell (where the site was the same) by 0.03 eV (2.3%), and more held layers by 0.09 eV (7.4%), where the percentages are of those energies' mean size. Its outer atoms shift off their symmetric places, in patterns that lie within 0.02 eV a cell of one another. The film is taken to be this form of the crystal, though it may grow in another, or be amorphous.", "method": "Plane-wave PAW DFT in our DFT code. rev-vdW-DF2 made the structures and vibrations, from starts that learned potentials proposed, and r²SCAN+rVV10, optB88-vdW and RPBE are single points on those structures. optB88-vdW is close kin to rev-vdW-DF2, so their agreement shows little, and RPBE has no dispersion, so it binds large fragments too weakly. A star marks what is adsorbed. Each fragment is alone in its cell on a clean face, where a film that grows is crowded and rough. Energies are electronic, with no zero-point energy unless they say so. The slab is Mo24Si60, with its lowest 48 atoms held, in a cell of 1.24 nm² by 25 Å, with a dipole correction. Its k-mesh is 2×2 shifted for structures and 3×3 for energies, which are extrapolated from a Gaussian smearing of 0.2 eV. Each energy had a search for lower electronic states. rev-vdW-DF2's also tested for a magnet, and the other methods have spin only where it found one. Wavenumbers are with the slab held still, so by the reduced mass the stretch of a bond to one of its atoms is too low, by up to about half where that atom is much the lighter. Reactants and products are each at their lowest found, and apart, from runs that aren't among those timed here. Atoms count as bonded within 1.22 times the sum of their covalent radii plus 0.1 Å, and hollows of different stacking aren't told apart.", "search": "The learned potential PET-MAD began 18 scans and 40 guesses with the bonds half made, and refined the lowest, which it also tried at 24 other places. Another learned potential climbed from 32 copies of the lowest tops. DFT tried 3 of the lowest paths, and a lower one may exist. Moves between sites and conformers are taken to be faster than the step. One calculator jumped between all these structures, which is the likely cause of any warning on its trajectory's energy.", "known_errors": ["Against 15 barriers of small molecules on Ru, Rh, Ir and NiAl, derived from measurements (three are those of functionals that match molecular beams, one of them RPBE), the mean absolute error was 0.41 eV (46% of the mean size) in rev-vdW-DF2, 0.50 (55%) in r²SCAN+rVV10, 0.35 (39%) in optB88-vdW and 0.16 (18%) in RPBE. On average rev-vdW-DF2 put the 7 from the gas 0.56 eV (77%) too low, the 5 splittings on the surface 0.29 eV (31%) too low and the 3 recombinations 0.28 eV (22%) too high. In rev-vdW-DF2, 29 differences between them of over 0.2 eV (0.87 on average) were 58% off, and 86% had the right sign. So rev-vdW-DF2 missed our pass mark (0.2 eV and 25%, with differences under 50% off and 85% right in sign). RPBE met it. Trends between faces are barely tested. No measured case had a halogen, a precursor or a large ligand, or was on Mo or a silicide.", "A random 162 steps were searched again on PET-MAD alone, about three times as hard and from another seed. In rev-vdW-DF2 its top was over 0.1 eV lower (about 14% of a typical barrier) in 24, and that much higher in 11. Only 10 of the lower ones were converged saddles that lead to the products, and those were at most 0.5 eV lower.", "As a test of the program alone, VASP made r²SCAN+rVV10 single points on the same structures for 1099 steps of smaller fragments without spin. Its barriers differed from our DFT code's by a mean 0.004 eV (0.6% of their mean size), and by at most 0.03."], "outcome": "The top is a saddle that was converged on DFT's forces, with a negative curvature along its mode. DFT relaxations from its two sides gave the structures before and after it. Those could stop at 0.05 eV/Å, so either may be a shelf and no true minimum.", "top_above_the_reactants_eV": {"rev-vdW-DF2": 1.58, "r²SCAN+rVV10": 1.65, "optB88-vdW": 1.64, "RPBE": 1.88, "range": "0.30 eV, 18% of their mean size (0.07 eV without RPBE)"}, "reaction_energy_eV": {"rev-vdW-DF2": -0.17, "r²SCAN+rVV10": -0.15, "optB88-vdW": -0.2, "RPBE": 0.15, "range": "0.35 eV, 209% of their mean size (0.05 eV without RPBE)", "signs": "differ, but only by RPBE's"}, "rates": {"about": "By transition-state theory, at kT/h over the highest in free energy of the top and the two sides, with no tunnelling, diffusion or count of equivalent paths. Where two fragments meet, a constant is per site, and is to be multiplied by both coverages. The adsorbate's atoms vibrate harmonically on a rigid slab, with imaginary modes and those under 50 cm⁻¹ raised to that, which understates the entropy of what is loosely bound.", "°C": [200, 300, 400], "forward": {"rev-vdW-DF2_zero_point_change_to_the_top_eV": -0.18, "rev-vdW-DF2_prefactor_over_the_top_at_300_°C_per_s": "6.7e+11", "log10_rate_constant_per_s": {"rev-vdW-DF2": [-3.1, -0.4, 1.4], "r²SCAN+rVV10": [-3.9, -1.1, 0.8], "optB88-vdW": [-3.7, -1.0, 1.0], "RPBE": [-6.3, -3.1, -0.9], "range": [3.2, 2.7, 2.3], "range_without_RPBE": [0.8, 0.7, 0.6]}}, "backward": {"rev-vdW-DF2_zero_point_change_to_the_top_eV": -0.1, "rev-vdW-DF2_prefactor_over_the_top_at_300_°C_per_s": "2.0e+13", "log10_rate_constant_per_s": {"rev-vdW-DF2": [-4.4, -1.2, 1.0], "r²SCAN+rVV10": [-4.9, -1.7, 0.6], "optB88-vdW": [-5.3, -2.0, 0.3], "RPBE": [-4.2, -1.1, 1.1], "range": [1.1, 0.9, 0.8], "range_without_RPBE": [0.9, 0.8, 0.7]}}}, "in_rev-vdW-DF2": {"apart": {"CH3NH*": "N to 1 Si", "CH3N*": "N to 1 Mo and 2 Si", "H*": "H to 1 Si"}, "along_the_path": {"before": {"eV_against_the_top_on_the_structures_mesh": -1.28, "parting_N5–H6_Å": 1.02, "bonded": "N to 1 Mo and 1 Si"}, "top": {"eV_against_the_top_on_the_structures_mesh": 0.0, "parting_N5–H6_Å": 1.57, "bonded": "N to 1 Mo and 1 Si; H to 1 Si"}, "after": {"eV_against_the_top_on_the_structures_mesh": -0.54, "parting_N5–H6_Å": 2.64, "bonded": "N to 1 Mo and 1 Si; H to 1 Si"}}, "at_the_top": {"bonds_to_the_slab_Å": {"N5–Si(s)": [1.7], "N5–Mo(s)": [2.26], "H6–Si(s)": [1.75]}, "own_bonds_Å": {"C1–H2": 1.1, "C1–H3": 1.1, "C1–H4": 1.1, "C1–N5": 1.45}, "bader_charge_e": -1.23, "bader_charges_e": {"C1": 0.36, "H2": 0.01, "H3": 0.01, "H4": 0.01, "N5": -1.51, "H6": -0.1}, "work_function_eV": {"clean": 4.58, "with_it": 4.3}, "d_band_centre_of_the_bonded_atoms_when_clean_eV": -0.28, "largest_move_of_a_slab_atom_Å": 0.45, "wavenumbers_cm-1": "1124i 97 148 177 310 360 540 711 1060 1091 1119 1165 1392 1426 1435 2896 2949 2965", "structure_Å": "C1 0.00 0.00 2.15; H2 -0.11 1.09 2.24; H3 1.04 -0.25 2.43; H4 -0.69 -0.48 2.86; N5 -0.31 -0.41 0.79; H6 -1.78 -0.10 0.37; Mo(s) 0.79 0.18 -1.09; Si(s) -0.40 -1.88 -0.06; Si(s) -3.21 -0.71 -0.45"}}, "run_times": ["a search for a fragment's poses with the learned potential PET-MAD (90 atoms): 285 s on 16 vCPUs (AMD EPYC).", "a search for a step's saddles with the learned potential PET-MAD (90 atoms): 914 s on 16 vCPUs (AMD EPYC).", "rev-vdW-DF2 search for a saddle and its ends in our DFT code, with the learned potential PET-MAD choosing the steps (90 atoms): 810 s on 16 vCPUs (AMD EPYC).", "rev-vdW-DF2 relaxation of a slab in our DFT code (84 atoms): 23 s on 16 vCPUs (AMD EPYC).", "rev-vdW-DF2 single point on a slab in our DFT code, with a search for lower electronic states, 3 runs (84 to 90 atoms): 16 to 297 s each on 16 vCPUs (AMD EPYC).", "r²SCAN+rVV10 single point on a slab in our DFT code, with a search for lower electronic states, 2 runs (84 to 90 atoms): 92 to 147 s each on 16 vCPUs (AMD EPYC).", "optB88-vdW single point on a slab in our DFT code, with a search for lower electronic states, 2 runs (84 to 90 atoms): 29 to 54 s each on 16 vCPUs (AMD EPYC).", "RPBE single point on a slab in our DFT code, with a search for lower electronic states, 2 runs (84 to 90 atoms): 41 to 45 s each on 16 vCPUs (AMD EPYC).", "searches for saddles and their ends with a learned potential, and not DFT (90 atoms): 18 s on one shared H100.", "rev-vdW-DF2 force constants of an adsorbate by finite differences in our DFT code (90 atoms): 572 s on 16 vCPUs (AMD EPYC)."]}